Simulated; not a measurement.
{"formula": "K3Pb2US6", "space_group": "C2/m", "property": "effective masses", "method": {"name": "r²SCAN+rVV10 without spin–orbit coupling or phonons, as the bare bands' conductivity masses, averaged over each edge's carriers at 300 K", "program": "The DFT code and BoltzTraP2 26.3.1"}, "notes": ["A carrier's mass is the harmonic mean over directions.", "The distance to the next band is the least at one k-point, among the states within 0.1 eV of the edge.", "A density-of-states mass is that of one band with both spins which would hold as many carriers.", "The moments are held in their order, which a real crystal may have lost at 300 K. Another order, even of nearly the same energy, can halve or double a heavy mass.", "Values are capped at 50 mₑ. A heavier mass is only rough, and the interpolation's noise can make it far too light.", "In reality an actinide's 5f bands are much changed by spin–orbit coupling and by correlation, which are left out, so the figures for any edge that is made of them are only a rough guide.", "Coordinates of k are in the reciprocal axes of the conventional cell.", "The remaining notes are on the crystal's structure and ground state.", "A partly filled 5f shell has several states in r²SCAN, and a calculation can end in one that is up to 0.1 eV per atom above the lowest, with another gap and another ranking of the magnetic orders.", "The ground state's moments on uranium are the spins alone, without the orbital moments that spin–orbit coupling brings. The real moments on uranium, and their order, may be quite different, or they may vanish.", "r²SCAN puts the filled 5f levels of uranium too high and the empty ones too low, so the real gap may be much wider than r²SCAN's.", "With spin–orbit coupling a gap in r²SCAN+rVV10 is usually too narrow, so it needn't be nearer the real one than the gap without.", "r²SCAN+rVV10 can choose the wrong magnetic order, or give one to a crystal that really has none."], "caution": "Some of these results are doubtful; see the notes after them.", "values": {"electron_mass_mₑ": 5.4, "electron_masses_by_direction_mₑ": {"at 19° from the normal to the ab plane": 3.1, "at 19° from a": 7.8, "along b": 9.6}, "electron_density_of_states_mass_mₑ": 2.8, "effective_density_of_conduction_states_at_300_K_per_cm3": 1.2e+20, "conduction_bottom_at": "zone-boundary point k = (0, 0, 0.5)", "distance_to_the_next_conduction_band_of_its_spin_eV": 0.0, "distance_to_the_conduction_bottom_of_the_other_spin_eV": 0.32, "hole_mass_mₑ": "over 50", "hole_masses_by_direction_mₑ": {"along a": "over 50", "along b": "over 50", "normal to the ab plane": "over 50"}, "hole_density_of_states_mass_mₑ": 23, "effective_density_of_valence_states_at_300_K_per_cm3": 2.8e+21, "valence_top_at": "zone-boundary point k = (0, 1, 0)", "distance_to_the_next_valence_band_of_its_spin_eV": 0.06, "distance_to_the_valence_top_of_the_other_spin_eV": 0.09}, "structure": {"cell": {"a": 7.284, "b": 12.583, "c": 7.541, "beta": 108.76}, "sites": [["K", "2a", 0, 0, 0], ["K", "4g", 0, 0.3242, 0], ["Pb", "4h", 0, 0.1654, 0.5], ["U", "2d", 0, 0.5, 0.5], ["S", "4i", 0.2715, 0, 0.7108], ["S", "8j", 0.2201, 0.3493, 0.7091]], "relaxed_in": "r²SCAN+rVV10", "starting_structure": "a calculated one from the Alexandria database"}, "ground_state": {"method": "r²SCAN+rVV10", "program": "dft", "energy_above_hull_meV_per_atom": 0, "magnetic_order": "ferromagnetic", "kind_of_order_is_decided_in_this_method": false}, "notes_on_the_results": {"notes": ["The valence band comes within 0.02 eV of its top at the zone-boundary point k = (0, 0, 0.5) too.", "Holes, whose edge lies at the zone-boundary point k = (0, 1, 0): 310 mₑ along a, 320 along b and 7600 normal to the ab plane, with a harmonic mean of 460. Their band comes within 0.02 eV of that edge at the zone-boundary point k = (0, 0, 0.5), where the gap counts as direct. Their density-of-states mass, that of one band with both spins which would hold as many carriers as all their valleys do, is 23.4 mₑ. At the edge's own wavevector, the next band of its spin lies 0.22 eV lower. Among the states within 0.1 eV of the edge, that vertical distance falls to about 0.06 eV. The other spin's edge lies about 0.09 eV lower.", "The remaining notes are on the crystal's structure and ground state.", "The magnetic order is undecided, since the lowest states are too close to rank with confidence. The spins lie 7.3 Å or more apart and hardly couple, so they would be paramagnetic at all but the lowest temperatures.", "The gap depends on the order: in r²SCAN+rVV10 and on the same k-points, another state, with opposed spins and no net moment, has a gap that is 0.08 eV wider."], "on_the_method": {"known_error": "We have no test on magnets or on bands as narrow as its electrons' and holes', whose masses depend strongly on the functional, and whose real carriers often hop as small polarons."}}, "run_times": {"this_property": ["r²SCAN+rVV10 single point with band energies, 6 runs (12 atoms, 180 k-points, spin-polarised): from 19 s (bands at 1 k-point) to 60 s (bands at 320 k-points) on 16 vCPUs (AMD EPYC), summing to 3.5 min.", "BoltzTraP2, band interpolation and Boltzmann transport (12 atoms, 13 bands, 558 irreducible k-points): 10 s on 4 vCPUs (AMD EPYC).", "Together these used 57 vCPU-minutes."]}}